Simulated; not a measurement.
{"property": "adsorption energy", "adsorbate": "GeH4", "adsorbate_name": "germane", "adsorbate_formula": "H4Ge", "surface": "a free monolayer of MoS₂", "series": ["Adsorption of the hydrides of Ge, As, Se and Br on a free monolayer of MoS₂, changing the element", "Adsorption of the compounds MH4 on a free monolayer of MoS₂, changing the central atom M", "Adsorption of GeH4 on layered materials, changing the material"], "definition": "The energy of the slab with one adsorbate, less those of the relaxed clean slab and the free adsorbate, so that a negative one means binding. It has no zero-point, thermal or spin–orbit term.", "method": "Plane-wave PAW DFT, with a dipole correction and Gaussian smearing of 0.01 eV, extrapolated to none. r²SCAN+rVV10 relaxed the slabs at a cutoff of 570 eV with a shifted 2×2 mesh. rev-vdW-DF2, RPBE-D3, HSE06-D3 and ωB97M-V are self-consistent single points on those structures, at 510 eV (570 for ωB97M-V). D3 is the dftd3 library's, with zero damping for RPBE and Becke–Johnson damping for HSE06. The free adsorbate is in a box, at Γ. The DFT code's cutoffs are the middle of a smooth edge, and its single points have its search for lower electronic states. The slab's runs have no spin, and that with the adsorbate was tested for a magnetic state.", "slab": "The sheet has the bulk crystal's lattice, and one atom is held so that it can't drift. Its cell has 32 S and 16 Mo, and one adsorbate on one side, which is 0.72 per nm².", "search": "The learned potential PET-MAD with D3 proposed poses from 80 starts and 48 further moves. DFT took a few steps in 10 trials, and went on to relax 4. The search was for the whole molecule, and didn't look for its reactions, whose products may lie much lower. Starts were put in contact, so a barrier may lie between the gas and a structure here.", "known_errors": "Against 9 measured energies of hydrocarbons, N₂ and CO on graphite or graphene, r²SCAN+rVV10 passed our check. It missed them by 0.01 eV on average (3% of their mean), and changes between like cases by 0.02 eV (7%). The other methods' errors in the energies were 6% in rev-vdW-DF2 and 6% in RPBE-D3. None of those adsorbates had Ge, so this case counts as unchecked. In 76 adsorptions of molecules on silicon and, less often, its oxide and nitride, mostly weak ones, the mean differences from our values corrected to CCSD(T) were 8% (0.05 eV) for r²SCAN+rVV10, 10% for rev-vdW-DF2, 12% for ωB97M-V, 15% for RPBE-D3 and 17% for HSE06-D3. In 70 random cases, two searches that were at least as thorough as this one differed by over 0.05 eV in five (by up to 1.2 eV, or about 50%), and in a sixth only one of them found a minimum with the molecule whole. So a lower structure is missed in a few per cent or more. In 25 cases, 1.3 to 2 times the area moved the energy by 0.02 eV on average (1%), and 0.19 at most. In 27 cases on nine crystalline faces, a slab half as thick again moved it by 0.01 eV on average (1%) and 0.08 at most, but on rutile TiO₂(110) the thickness moved it by up to 0.3 eV (12%).", "adsorption_energy_eV": {"r²SCAN+rVV10": -0.18, "rev-vdW-DF2": -0.19, "RPBE-D3": -0.22, "HSE06-D3": -0.32, "ωB97M-V": -0.23}, "agreement": "The 5 functionals agree on the sign. They span 0.14 eV, or 78% of r²SCAN+rVV10's value.", "in_r²SCAN+rVV10": {"geometry": {"about": "A bond here is a distance within 0.4 Å of the sum of two covalent radii, or 0.3 Å with H.", "binding": "No atom of it is within bonding distance of the surface, and it has no ordinary hydrogen bond.", "pair_that_comes_nearest_to_a_bond_ang": {"adsorbate Ge to surface S": 3.51}, "height_of_its_lowest_Ge_over_the_outermost_S_ang": 3.5, "its_most_changed_bonds_free_and_adsorbed_ang": {"Ge–H": [[1.519, 1.522], [1.519, 1.522], [1.519, 1.522], [1.52, 1.522]]}, "largest_move_in_the_slab_but_for_H_ang": {"S": 0.01}, "shortest_distance_to_its_periodic_images_ang": 10.21}, "parts_of_the_energy_eV": {"straining_the_slab": 0.0, "straining_the_adsorbate": 0.0, "joining_the_two_in_those_shapes": -0.18}, "rVV10's_term_within_the_whole_eV": -0.14, "bader_charges_e": {"net_on_the_adsorbate's_atoms": 0.0}, "dipole_of_the_free_adsorbate_debye": 0.0, "shift_of_the_vacuum_level_on_adsorption_eV": -0.01, "vibrations": {"about": "Harmonic and unscaled. The slab is fixed. Modes against the surface are rough, and those under 100 cm⁻¹ aren't listed.", "free_per_cm": [2177, 2176, 2176, 2163, 942, 941, 822, 820, 820], "adsorbed_per_cm": [2162, 2160, 2160, 2147, 934, 934, 816, 816, 813, 167, 167], "change_of_zero_point_energy_on_adsorption_eV": 0.02}, "structure": {"about": "In Å, from the slab's nearest atom, with z along the outward normal.", "cell_ang": [[12.693, 0.0, 0.0], [-6.346, 10.992, 0.0], [0.0, 0.0, 20.0]], "adsorbate": ["Ge 0.07 0.02 3.51", "H 1.31 0.72 2.97", "H -1.18 0.74 3.02", "H 0.11 0.02 5.03", "H 0.05 -1.42 3.01"], "nearest_atoms_of_the_slab": ["S 0.00 0.00 0.00", "S 3.17 0.00 0.01", "S 1.59 2.75 0.01", "S 1.59 -2.75 0.01", "S -1.59 2.75 0.01", "S -1.58 -2.75 0.01", "S -3.17 0.00 0.01", "Mo 1.59 0.92 -1.55", "Mo 0.00 -1.83 -1.55", "Mo -1.59 0.92 -1.55"]}}, "orbital_levels_from_the_vacuum_eV": {"about": "A thin slab's edges differ from a thick crystal's, and may be those of either face. An empty level within 1.2 eV of the vacuum is left out.", "r²SCAN+rVV10": {"clean_slab_over_the_whole_zone": {"highest_filled": -6.16, "lowest_empty": -4.4}, "free_adsorbate": {"highest_filled": -8.66}, "clean_slab_on_the_mesh": {"highest_filled": -6.19, "lowest_empty": -4.34}, "with_the_adsorbate_on_the_mesh": {"highest_filled": -6.17, "lowest_empty": -4.33, "shares_of_those_on_the_adsorbate": [0.01, 0.0]}}, "HSE06": {"clean_slab_over_the_whole_zone": {"highest_filled": -6.38, "lowest_empty": -4.23}, "free_adsorbate": {"highest_filled": -9.25}, "clean_slab_on_the_mesh": {"highest_filled": -6.44, "lowest_empty": -4.16}, "with_the_adsorbate_on_the_mesh": {"highest_filled": -6.44, "lowest_empty": -4.16, "shares_of_those_on_the_adsorbate": [0.0, 0.0]}}}, "runs_below": "They are those on the slab with its adsorbate, and any that ran out of memory. The references' had like inputs, and are left out with their warnings. The first steps were stopped after six on purpose, which the DFT code can call a failure.", "run_times": ["search for poses with the learned potential PET-MAD-S 1.6.0 and D3 (53 atoms): 588 s on 16 vCPUs (AMD EPYC).", "r²SCAN+rVV10 first steps from several poses in the DFT code, 3 runs (53 atoms): 251 to 537 s each on 8 vCPUs (AMD EPYC).", "r²SCAN+rVV10 relaxation, 3 runs (53 atoms): 45 to 57 s each on 8 vCPUs (AMD EPYC).", "r²SCAN+rVV10 forces at displaced structures, for vibrations, in the DFT code (53 atoms): 865 s on 8 vCPUs (AMD EPYC).", "r²SCAN+rVV10 single point, 2 runs (53 atoms): 425 to 430 s each on 8 vCPUs (AMD EPYC).", "rev-vdW-DF2 and RPBE single points (53 atoms): 54 s on 8 vCPUs (AMD EPYC).", "HSE06 single point (53 atoms): 15 s on one H200.", "ωB97M-V single point (53 atoms): 34 s on one H200."]}